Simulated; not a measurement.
{"formula": "Li2CuTaSe4", "space_group": "P-42m", "property": "band gap", "method": {"name": "HSE06, without phonons or spin–orbit coupling, but for the values that name the coupling", "program": "dft", "known_error": "In our tests on nine compounds of Cu with an early transition metal, HSE06 was usually too wide, by 0.3 eV on average, and in two such oxides of Ag it was within 0.25."}, "notes": ["The change that spin–orbit coupling makes to the gap is from HSE06 made self-consistent with it."], "values": {"band_gap_eV": 2.77, "gap_type": "indirect", "valence_top_at": "R", "conduction_bottom_at": "Z", "least_direct_gap_eV": 3.17, "least_direct_gap_at": "Z", "band_gap_with_spin_orbit_eV": 2.74, "least_direct_gap_with_spin_orbit_eV": 3.11}, "structure": {"cell": {"a": 6.168, "c": 5.592}, "sites": [["Li", "2e", 0.5, 0, 0], ["Cu", "1b", 0.5, 0.5, 0.5], ["Ta", "1d", 0.5, 0.5, 0], ["Se", "4n", 0.2727, 0.2727, 0.247]], "relaxed_in": "r²SCAN+rVV10", "starting_structure": "a calculated one from the Open Quantum Materials Database"}, "ground_state": {"method": "r²SCAN+rVV10", "program": "dft", "energy_above_hull_meV_per_atom": 38, "band_gap_eV": 2.08, "band_gap_with_spin_orbit_eV": 2.06, "magnetic_order": "none"}, "run_times": {"this_property": ["HSE06 single point with band energies, 2 runs (8 atoms, bands at 3 k-points): 13 s (54 k-points) and 13 s (3×3×3 k-mesh) on 16 vCPUs (Intel Xeon).", "HSE06+SOC single point with band energies (8 atoms, 3×3×3 k-mesh, bands at 3 k-points): 87 s on 16 vCPUs (Intel Xeon).", "Together these used 30 vCPU-minutes."]}}